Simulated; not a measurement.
{"formula": "Ba2YNbO6", "space_group": "Fm-3m", "property": "elastic stiffness", "method": {"name": "r²SCAN, from the stresses under strains of about 1% with the atoms relaxed, at 0 K", "program": "dft", "known_error": "In our tests of r²SCAN on semiconductors and insulators without moments, the bulk modulus was typically 6% from the measured one (167 crystals), and the shear modulus 4%, mostly too high (57)."}, "notes": ["The constants are the independent ones, in Voigt's notation.", "The first three moduli are a polycrystal's, as Hill's means of Reuss's and Voigt's bounds, and they give the sound speeds and the Debye temperature. The hydrostatic bulk modulus is a single crystal's, in the limit of zero pressure. The minimum conductivity is Cahill's estimate of what vibrations alone would carry in the same solid fully disordered, at high temperature, and isn't the crystal's.", "An elastically stable crystal can still have unstable vibrations.", "The remaining notes are on the crystal's structure and ground state.", "In a wide-gap oxide of Ti, V, Nb, Ta, Mo or W, the gap in r²SCAN is typically 0 to 15% below the measured edge of absorption, by our tests."], "values": {"bulk_modulus_GPa": 148, "shear_modulus_GPa": 84.9, "young_modulus_GPa": 214, "poisson_ratio": 0.26, "elastically_stable": true, "elastic_constants_GPa": {"C11": 294, "C12": 75.5, "C44": 71.7}, "density_g_per_cm3": 6.06, "hydrostatic_bulk_modulus_GPa": 148, "bulk_modulus_bounds_GPa": [148, 148], "shear_modulus_bounds_GPa": [83.1, 86.7], "universal_anisotropy_index": 0.22, "bulk_over_shear_modulus": 1.75, "young_moduli_along_x_y_z_GPa": [263, 263, 263], "linear_compressibilities_along_x_y_z_per_TPa": [2.25, 2.25, 2.25], "longitudinal_sound_speed_km_per_s": 6.57, "transverse_sound_speed_km_per_s": 3.74, "mean_sound_speed_km_per_s": 4.16, "debye_temperature_K": 501, "minimum_lattice_thermal_conductivity_W_per_m_K": 1.3}, "measured": ["The measured isotropic Young's modulus is 217 ± 15 GPa, by nanoindentation, on a polycrystal (Solodovnikov et al., Ceramics International, 2026).", "Crystals usually soften as they warm, so a modulus that is measured at room temperature tends to lie below the true one at 0 K.", "Measured: density 6.11 g/cm³."], "structure": {"cell": {"a": 8.46}, "sites": [["Ba", "8c", 0.25, 0.25, 0.25], ["Y", "4a", 0, 0, 0], ["Nb", "4b", 0.5, 0.5, 0.5], ["O", "24e", 0.2641, 0, 0]], "relaxed_in": "r²SCAN", "starting_structure": "a measured one from the Crystallography Open Database"}, "ground_state": {"method": "r²SCAN", "program": "dft", "energy_above_hull_meV_per_atom": 0, "magnetic_order": "none"}, "run_times": {"this_property": ["r²SCAN relaxation in a fixed cell for the elastic constants, 2 runs (10 atoms, 5×5×5 k-mesh): 47 s (6 steps) and 48 s (5 steps) on 4 vCPUs (AMD EPYC)."]}}